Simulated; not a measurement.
{"formula": "HoBi2O4Br", "space_group": "P4/mmm", "property": "lattice thermal conductivity", "of": {"temperature_K": 300}, "method": {"name": "the phonons' Boltzmann equation with three-phonon, four-phonon and isotope scattering, and wave-like tunnelling between branches, on forces from r²SCAN", "program": "Our DFT code, phono3py 4.13 and FourPhonon 1.3, with our own scripts for the force constants", "known_error": "In our test of r²SCAN near 300 K on 44 crystals that are bonded in three dimensions, it lay typically 13% above single crystals' measured values and 50% above polycrystals', and one in ten was off by a factor of 2."}, "notes": ["The conductivity is a mean over directions, for the perfect lattice as it is at 0 K, whether or not that survives to this temperature.", "The force constants were fitted to the forces in 90 randomly displaced supercells, with Born charges found by perturbation theory in our DFT code with r²SCAN.", "The strongest bonds set the cubic forces' share, which says little of a loosely held atom.", "The carriers' medians are weighted by the heat that each mode carries, and that of the free path needn't be the product of the other two. These medians follow whichever modes still carry the heat, so more scattering can raise them.", "The carriers' speed along a direction is only its part that way, and the figures that name no direction are of the mean.", "Branches are counted from the lowest at each wavevector.", "The phonons' mesh has 1,125 wavevectors, and a listed mode's share of the heat is that of all its equivalent wavevectors together. The modes nearest Γ also stand for the longer waves that the mesh misses, so their shares, and those of the lowest frequencies, depend on the mesh.", "Tunnelling between branches is in the conductivity, and is left out of the shares of the heat and of the medians.", "The 4f levels of Ho, which scatter phonons and hold heat in a real crystal, are left out.", "Wavevectors q are in the reciprocal axes of the conventional cell.", "The vibrations are calculated without spin–orbit coupling, which can shift them with such heavy atoms.", "Our tests of these vibrations against measurement had no crystal with a partly filled 4f shell in the core.", "The remaining notes are on the crystal's structure and ground state.", "Ho is calculated as trivalent, with its 4f electrons held in the core, so their moment and levels are left out. Its PAW file is pslibrary's, regenerated with an added f projector that was set by agreement with VASP.", "The gap in r²SCAN is typically 20 to 30% too narrow, by our tests.", "With spin–orbit coupling a gap in r²SCAN is usually too narrow, so it needn't be nearer the real one than the gap without.", "The ground state's values with spin–orbit coupling are our DFT code's without it, plus the changes that VASP finds in r²SCAN, since our DFT code can't add it with our PAW files that hold 4f electrons in the core."], "caution": "Some of these results are doubtful; see the notes after them.", "structure": {"cell": {"a": 3.867, "c": 9.248}, "sites": [["Ho", "1a", 0, 0, 0], ["Bi", "2h", 0.5, 0.5, 0.2671], ["O", "4i", 0, 0.5, 0.1473], ["Br", "1b", 0, 0, 0.5]], "relaxed_in": "r²SCAN", "starting_structure": "a measured one from the Crystallography Open Database"}, "values": {"conductivity_W_per_m_K": 6.8, "conductivity_by_axis_W_per_m_K": {"a": 9.5, "b": 9.5, "c": 1.4}, "isotopically_pure_conductivity_W_per_m_K": 6.8, "conductivity_in_100_nm_grains_W_per_m_K": 4.8, "conductivity_by_axis_within_one_100_nm_grain_W_per_m_K": {"a": 6.8, "b": 6.8, "c": 0.83}, "frequency_below_which_heat_is_carried_in_100_nm_grains_cm-1": {"50%": 71, "90%": 319}, "percent_of_heat_by_the_lowest_three_branches_in_100_nm_grains": 55, "lattice_thermal_diffusivity_mm2_per_s": 3.3, "isochoric_heat_capacity_MJ_per_m3_K": 2.05, "heat_carriers": {"median_free_path_nm": 38, "median_speed_km_per_s": 2.1, "median_lifetime_ps": 18, "percent_of_heat_capacity_that_carries_half_the_heat": 2.3}, "heat_carriers_along_the_best_direction": {"median_speed_km_per_s": 1.9, "median_lifetime_ps": 17, "percent_of_heat_capacity_that_carries_half_the_heat": 1.5}, "heat_carriers_along_the_worst_direction": {"median_speed_km_per_s": 1.3, "median_lifetime_ps": 42, "percent_of_heat_capacity_that_carries_half_the_heat": 0.15}, "frequency_below_which_heat_is_carried_cm-1": {"50%": 58, "90%": 289}, "percent_of_heat_by_frequency_cm-1": {"0 to 50": 45, "50 to 100": 34, "100 to 150": 7, "150 to 200": 1, "200 to 250": 1, "250 to 300": 3, "300 to 350": 5, "over 350": 4}, "percent_of_heat_by_branch": {"1": 19, "2": 27, "3": 21, "4": 4, "5": 4, "6": 3, "7 to 24": 23}, "modes_that_carry_the_most_heat": [{"branch": 2, "at": "q = (1/15, 0, 0)", "equivalent_wavevectors": 4, "frequency_cm-1": 18, "speed_km_per_s": 3.0, "lifetime_ps": 120, "percent_of_heat": 3.1}, {"branch": 3, "at": "q = (1/15, 0, 0)", "equivalent_wavevectors": 4, "frequency_cm-1": 26, "speed_km_per_s": 4.4, "lifetime_ps": 56, "percent_of_heat": 2.8}, {"branch": 3, "at": "q = (1/15, 1/15, 1/5)", "equivalent_wavevectors": 8, "frequency_cm-1": 42, "speed_km_per_s": 4.1, "lifetime_ps": 30, "percent_of_heat": 2.3}, {"branch": 2, "at": "q = (2/15, 1/15, 1/5)", "equivalent_wavevectors": 16, "frequency_cm-1": 33, "speed_km_per_s": 2.5, "lifetime_ps": 40, "percent_of_heat": 2.0}, {"branch": 1, "at": "q = (1/15, 0, 1/5)", "equivalent_wavevectors": 8, "frequency_cm-1": 20, "speed_km_per_s": 2.0, "lifetime_ps": 90, "percent_of_heat": 2.0}, {"branch": 3, "at": "q = (1/15, 0, 1/5)", "equivalent_wavevectors": 8, "frequency_cm-1": 30, "speed_km_per_s": 3.4, "lifetime_ps": 30, "percent_of_heat": 1.8}, {"branch": 3, "at": "q = (2/15, 1/15, 1/5)", "equivalent_wavevectors": 16, "frequency_cm-1": 59, "speed_km_per_s": 3.5, "lifetime_ps": 17, "percent_of_heat": 1.7}, {"branch": 3, "at": "q = (1/15, 1/15, 0)", "equivalent_wavevectors": 4, "frequency_cm-1": 40, "speed_km_per_s": 4.5, "lifetime_ps": 34, "percent_of_heat": 1.6}], "heat_capacity_weighted_anharmonic_linewidth_percent_of_frequency": 2.7, "cubic_forces_at_classical_thermal_displacements_percent_of_harmonic": 15, "four_phonon_percent_of_heat_carrying_phonons_scattering": 10, "tunnelling_percent_of_conductivity": 3}, "ground_state": {"method": "r²SCAN", "program": "our DFT code", "energy_above_hull_meV_per_atom": 0, "magnetic_order_without_4f_moments": "none"}, "notes_on_the_results": {"notes": ["The conductivity would be 17% higher without four-phonon scattering, and unchanged in the relaxation-time approximation.", "Our own correction for the longest sound waves, which phono3py's mesh samples poorly, gives 7% of the conductivity.", "The grains' walls are taken to scatter every phonon. The conductivity in grains includes 0.22 W/(m K) of tunnelling, which was calculated again with the walls' scattering added to the modes' widths. The values by axis within one grain include tunnelling.", "Tunnelling isn't calculated again for the mean values without four-phonon scattering and with one isotope of each element, but is held at 0.21 W/(m K).", "By the fitted force constants, the lowest optical mode at Γ is 59 cm⁻¹, moving the atoms mostly perpendicular to c, with 96% of its kinetic energy on Bi; and the lowest mode of the waves that double the cell, at Z, is 23 cm⁻¹, moving the atoms mostly perpendicular to c, with 67% of its kinetic energy on Bi and 25% on Ho. Under 40 cm⁻¹ the fit can be off by tens of cm⁻¹, and can hide a weak instability. A mode can be low because its atoms are heavy, so these shares needn't show which atom is held most loosely.", "A separate calculation of its harmonic spectrum, by frozen waves, found no imaginary mode at its own wavevectors.", "The remaining notes are on the crystal's structure and ground state.", "The ground state's band edges weren't searched for again with spin–orbit coupling, so its gap with that may be too wide."]}, "run_times": {"this_property": ["Drawing of randomly displaced supercells: 2 s on 4 vCPUs (AMD EPYC).", "Our DFT code, r²SCAN single point, 64 runs: from 13 s (24 atoms, 12 k-points) to 32 s (40 atoms, 2×2×2 k-mesh) on 4 vCPUs (AMD EPYC), summing to 25 min.", "Our DFT code, r²SCAN single point, 30 runs: from 8 s (40 atoms, 10 k-points) to 22 s (40 atoms, 3×3×3 k-mesh) on 16 vCPUs (AMD EPYC), summing to 6.0 min.", "Our DFT code, r²SCAN DFPT permittivity and Born charges with their ground state (8 atoms, 100 k-points, 400-point k-mesh for the field's response in a reduced basis, 1,176-point k-mesh for the sum of the electric susceptibility): 1.7 min on 4 vCPUs (AMD EPYC).", "phono3py and FourPhonon, phonon Boltzmann transport with three-phonon scattering and randomly sampled four-phonon processes, after a fit of force constants to given forces (8 atoms, 1,125 three-phonon q-points): 2.8 min on 16 vCPUs (AMD EPYC).", "Together these used 4.1 vCPU-hours."]}}